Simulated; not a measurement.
{"formula": "SrFe2(SeO3)4", "space_group": "P2/m", "property": "phonon spectrum", "method": {"name": "harmonic phonons by finite displacements in r²SCAN+U", "program": "The DFT code for the forces and phonopy 4.13 for the interpolation, with our own scripts for the force constants and sums", "known_error": "In our tests of r²SCAN on magnetic insulators, mostly with a U, the highest optical frequency at Γ, without any longitudinal shift, was typically 1% from the measured one and at worst 35% (17 crystals), and the entropy, which lacks the spins' part, up to 22% too low (4)."}, "notes": ["The force constants are from frozen waves at 8 distinct wavevectors, on a superlattice that is at least 10 Å across.", "Its magnetic state has less symmetry than its space group, as has any distortion that comes with it, which can split modes, and where it makes two kinds of one named point, the softer is listed.", "The LO–TO splitting is from Born charges and ε∞ found by perturbation theory with PBEsol+U, on the crystal as relaxed in PBEsol+U, with a U of 3.5 eV on Fe, so the longitudinal modes and the highest frequency are less sure than the rest.", "The sums over the modes are given whether or not the crystal survives to each temperature, and leave out anharmonicity, thermal expansion and the spins' part.", "An instability between the calculated wavevectors could be missed, as could a weak one to a uniform strain.", "The Debye temperature is that of a Debye spectrum with the same mean frequency, and can lie far from the usual one, which rests on the sound waves.", "Wavevectors q are in the reciprocal axes of the conventional cell.", "The remaining notes are on the crystal's structure and ground state.", "In our tests on oxides, the gap in r²SCAN with a U missed measured ones by 0.5 eV on average, and was about as often too wide as too narrow.", "r²SCAN+U can choose the wrong magnetic order, or give one to a crystal that really has none."], "caution": "Some of these results are doubtful; see the notes after them.", "structure": {"cell": {"a": 7.109, "b": 5.403, "c": 7.184, "beta": 91.5}, "sites": [["Sr", "1a", 0, 0, 0], ["Fe", "1c", 0, 0, 0.5], ["Fe", "1e", 0.5, 0.5, 0], ["Se", "2m", 0.4114, 0, 0.7789], ["Se", "2n", 0.2066, 0.5, 0.3909], ["O", "2m", 0.269, 0, 0.5873], ["O", "2n", 0.3942, 0.5, 0.254], ["O", "4o", 0.0727, 0.2567, 0.3063], ["O", "4o", 0.3173, 0.234, 0.9103]], "relaxed_in": "r²SCAN+U (U = 2.5 eV on Fe)", "starting_structure": "a calculated one from the Materials Project"}, "values": {"has_imaginary_modes": false, "highest_frequency_cm-1": 887, "optical_frequencies_at_gamma_cm-1": [73, 78, 90, 91, 94, 104, 110, 142, 146, 149, 152, 152, 154, 162, 168, 178, 190, 216, 234, 245, 246, 250, 255, 258, 262, 278, 283, 296, 319, 331, 343, 348, 363, 371, 378, 387, 404, 428, 503, 508, 535, 541, 634, 640, 650, 652, 711, 717, 727, 783, 825, 838, 843, 879], "frequencies_at_zone_boundary_cm-1": {"q = (1/2, 0, 0)": [39, 58, 60, 61, 71, 83, 91, 101, 113, 113, 134, 139, 140, 141, 147, 161, 167, 168, 177, 204, 217, 242, 249, 251, 253, 258, 268, 273, 275, 277, 283, 321, 336, 346, 365, 367, 370, 373, 383, 406, 431, 502, 504, 539, 573, 634, 640, 650, 652, 716, 729, 774, 779, 830, 843, 874, 876], "q = (0, 0, 1/2)": [42, 57, 61, 65, 71, 76, 83, 104, 115, 121, 129, 136, 144, 147, 148, 161, 170, 174, 176, 204, 212, 236, 250, 251, 252, 255, 263, 265, 280, 285, 291, 329, 333, 337, 351, 369, 376, 380, 390, 407, 428, 505, 527, 535, 548, 636, 638, 651, 651, 720, 730, 773, 774, 832, 836, 870, 882], "q = (1/2, 0, 1/2)": [51, 60, 65, 67, 77, 80, 92, 97, 102, 106, 123, 140, 144, 155, 160, 161, 173, 174, 186, 194, 201, 232, 245, 250, 253, 254, 255, 263, 277, 278, 280, 316, 343, 353, 353, 370, 376, 377, 377, 406, 430, 507, 508, 536, 571, 637, 638, 650, 651, 717, 744, 761, 771, 821, 842, 861, 887], "q = (0, 1/2, 0)": [56, 61, 86, 90, 90, 107, 109, 115, 115, 125, 135, 136, 142, 153, 166, 169, 181, 186, 194, 203, 205, 210, 212, 242, 250, 254, 280, 281, 282, 304, 312, 317, 326, 335, 352, 366, 378, 400, 403, 430, 439, 482, 502, 516, 546, 679, 683, 685, 699, 700, 700, 775, 785, 819, 837, 844, 866], "q = (1/2, 1/2, 1/2)": [60, 74, 84, 91, 98, 104, 105, 110, 121, 132, 132, 140, 147, 152, 160, 175, 182, 190, 194, 197, 200, 201, 205, 241, 251, 265, 275, 286, 288, 292, 301, 319, 338, 338, 348, 353, 371, 402, 404, 431, 449, 484, 501, 527, 534, 678, 683, 685, 699, 706, 711, 754, 755, 817, 835, 852, 874], "q = (0, 1/2, 1/2)": [67, 81, 86, 89, 98, 100, 108, 109, 117, 134, 134, 136, 150, 158, 159, 160, 171, 193, 194, 201, 207, 208, 230, 236, 239, 264, 273, 282, 291, 292, 294, 330, 332, 332, 350, 357, 367, 408, 413, 424, 438, 483, 501, 516, 547, 681, 686, 687, 698, 701, 704, 754, 772, 831, 838, 850, 865], "q = (1/2, 1/2, 0)": [69, 75, 79, 86, 89, 104, 104, 110, 112, 129, 132, 142, 151, 153, 161, 162, 172, 186, 193, 202, 210, 210, 231, 246, 251, 254, 256, 286, 290, 298, 304, 319, 329, 344, 348, 350, 374, 404, 409, 428, 442, 482, 504, 527, 535, 683, 683, 684, 691, 698, 705, 761, 770, 828, 848, 852, 860]}, "dispersion_cm-1": {"(ζ, 0, 0)": {"ζ = 0": [0, 0, 0, 73, 78, 90, 93, 94, 105, 110, 143, 146, 149, 152, 153, 154, 162, 167, 190, 190, 216, 240, 246, 250, 255, 258, 262, 263, 278, 283, 296, 320, 336, 343, 363, 369, 371, 378, 387, 404, 428, 503, 509, 541, 563, 634, 640, 651, 652, 713, 727, 772, 783, 833, 838, 869, 879], "ζ = 1/4*": [25, 33, 49, 69, 74, 80, 91, 95, 112, 123, 137, 139, 142, 146, 149, 160, 164, 173, 178, 198, 225, 228, 249, 255, 256, 256, 265, 266, 275, 284, 287, 323, 335, 345, 362, 369, 370, 375, 385, 405, 429, 502, 506, 540, 568, 634, 640, 650, 652, 715, 728, 773, 781, 831, 841, 871, 878], "ζ = 1/2": [39, 58, 60, 61, 71, 83, 91, 101, 113, 113, 134, 139, 140, 141, 147, 161, 167, 168, 177, 204, 217, 242, 249, 251, 253, 258, 268, 273, 275, 277, 283, 321, 336, 346, 365, 367, 370, 373, 383, 406, 431, 502, 504, 539, 573, 634, 640, 650, 652, 716, 729, 774, 779, 830, 843, 874, 876]}, "(0, ζ, 0)": {"ζ = 0": [0, 0, 0, 73, 79, 91, 92, 94, 104, 110, 142, 146, 149, 152, 153, 155, 161, 172, 178, 190, 216, 234, 245, 246, 250, 255, 262, 278, 282, 296, 319, 331, 343, 346, 348, 363, 371, 378, 387, 406, 439, 503, 508, 535, 541, 640, 650, 651, 711, 717, 727, 766, 783, 825, 838, 843, 879], "ζ = 1/4*": [34, 38, 82, 86, 91, 94, 99, 102, 124, 130, 136, 140, 144, 144, 153, 163, 172, 174, 185, 197, 204, 220, 228, 246, 249, 260, 271, 282, 288, 291, 317, 326, 327, 342, 357, 360, 381, 384, 391, 422, 439, 497, 501, 526, 544, 658, 663, 664, 708, 711, 717, 770, 784, 822, 840, 841, 872], "ζ = 1/2": [56, 61, 86, 90, 90, 107, 109, 115, 115, 125, 135, 136, 142, 153, 166, 169, 181, 186, 194, 203, 205, 210, 212, 242, 250, 254, 280, 281, 282, 304, 312, 317, 326, 335, 352, 366, 378, 400, 403, 430, 439, 482, 502, 516, 546, 679, 683, 685, 699, 700, 700, 775, 785, 819, 837, 844, 866]}, "(0, 0, ζ)": {"ζ = 0": [0, 0, 0, 73, 78, 90, 92, 94, 106, 110, 144, 146, 149, 152, 153, 154, 167, 171, 182, 190, 216, 238, 246, 250, 255, 258, 262, 262, 278, 283, 296, 326, 331, 343, 349, 371, 378, 386, 387, 404, 428, 503, 534, 535, 541, 634, 640, 651, 652, 716, 727, 768, 783, 829, 838, 872, 879], "ζ = 1/4*": [27, 33, 49, 69, 75, 78, 83, 103, 116, 117, 136, 137, 145, 146, 158, 163, 165, 172, 178, 196, 224, 225, 250, 252, 256, 256, 261, 263, 279, 284, 292, 330, 332, 339, 349, 370, 377, 382, 389, 405, 428, 504, 530, 535, 545, 635, 639, 651, 652, 718, 729, 770, 780, 830, 837, 871, 881], "ζ = 1/2": [42, 57, 61, 65, 71, 76, 83, 104, 115, 121, 129, 136, 144, 147, 148, 161, 170, 174, 176, 204, 212, 236, 250, 251, 252, 255, 263, 265, 280, 285, 291, 329, 333, 337, 351, 369, 376, 380, 390, 407, 428, 505, 527, 535, 548, 636, 638, 651, 651, 720, 730, 773, 774, 832, 836, 870, 882]}}, "density_of_states": {"bin_width_cm-1": 50, "percent_of_modes": [1, 10, 13, 11, 7, 12, 7, 7, 4, 1, 5, 1, 1, 6, 4, 4, 4, 3]}, "mean_frequency_cm-1": 354, "mean_frequency_by_element_cm-1": {"Sr": 114, "Fe": 242, "Se": 258, "O": 424}, "debye_temperature_of_the_mean_frequency_K": 679, "widest_gap_cm-1": 61, "branch_groups": [{"branches": 41, "range_cm-1": [0, 449], "kinetic_energy_percent": {"O": 55, "Se": 24, "Fe": 14}}, {"branches": 4, "range_cm-1": [482, 573], "kinetic_energy_percent": {"O": 83, "Se": 13}}, {"branches": 6, "range_cm-1": [634, 744], "kinetic_energy_percent": {"O": 82, "Se": 17}}, {"branches": 2, "range_cm-1": [754, 785], "kinetic_energy_percent": {"O": 87, "Se": 12}}, {"branches": 4, "range_cm-1": [817, 887], "kinetic_energy_percent": {"O": 89, "Se": 11}}], "zero_point_energy_meV_per_atom": 65.8, "vibrational_free_energy_meV_per_atom": {"50 K": 66, "100 K": 64, "200 K": 53, "298 K": 34, "600 K": -59, "1000 K": -237}, "vibrational_entropy_J_per_K_mol_atoms": {"50 K": 1.8, "100 K": 6.1, "200 K": 14.7, "298 K": 21.6, "600 K": 36.5, "1000 K": 48.6}, "isochoric_heat_capacity_J_per_K_mol_atoms": {"50 K": 3.8, "100 K": 9.1, "200 K": 15.6, "298 K": 19.1, "600 K": 23.0, "1000 K": 24.2}, "isochoric_specific_heat_at_298_K_J_per_g_K": 0.513, "mean_on_site_force_constant_N_per_m": {"Sr": 79, "Fe": 236, "Se": 540, "O": 224}, "rms_displacement_along_one_axis_at_298_K_Å": null, "rms_displacement_along_one_axis_at_0_K_Å": null, "rms_displacement_by_axis_at_298_K_Å": null}, "ground_state": {"method": "r²SCAN+U", "program": "dft", "energy_above_hull_meV_per_atom": 5, "magnetic_order": "antiferromagnetic"}, "notes_on_the_results": {"notes": ["No mode is imaginary at the wavevectors that were calculated. Between them the interpolation dips to 5i cm⁻¹ in a few modes, which is probably its own error.", "The optical frequencies at Γ are without the shift of the longitudinal modes, which takes none above the highest.", "The zone's boundary is listed only where a wave doubles the cell. The softest mode there has 42% of its kinetic energy on O, 37% on Se and 15% on Fe, and moves the atoms mostly along b.", "The displacements are unsettled and may be far off, and the sums at 50 to 200 K are less sure than the rest, since they rest on the longest waves, which the interpolation makes too soft.", "The forces are those of its calculated antiferromagnetic order at 0 K.", "The dispersion's lines are in the reciprocal axes of the conventional cell, and run from Γ up to the wave that doubles the primitive cell. A point with * is interpolated, which is least sure for the lowest branches, and can make a real mode imaginary. At ζ = 0 the longitudinal modes have their shift for that direction. The moments make some equivalent directions unlike. Each line is only one of those, and its indices don't say which. Here the interpolation may well make the lowest modes too soft."]}, "run_times": {"this_property": ["r²SCAN+U single point, 285 runs (spin-polarised): from 36 s (38 atoms, 32 k-points) to 2.1 min (76 atoms, 16 k-points) on 16 vCPUs, summing to 5.7 h.", "PBEsol+U single point, 2 runs (38 atoms, spin-polarised): 20 s (24 k-points) and 53 s (80 k-points) on 16 vCPUs (AMD EPYC).", "PBEsol+U relaxation (38 atoms, 24 k-points, spin-polarised, 6 steps): 38 s on 16 vCPUs (AMD EPYC).", "PBEsol+U single point with band energies, 3 runs (38 atoms, 80 k-points, spin-polarised): from 76 s (bands at 30 k-points) to 2.0 min (bands at 94 k-points) on 16 vCPUs, summing to 4.8 min.", "PBEsol+U DFPT permittivity and Born charges with their ground state (38 atoms, 30 k-points, further k-points of its own for the field's response, spin-polarised): 6.6 min on 16 vCPUs (AMD EPYC).", "phonopy, phonon spectrum and thermal properties from given force constants (19 atoms): 12 s on 4 vCPUs (AMD EPYC).", "phonopy, phonon density of states from given force constants (19 atoms): 6 s on 4 vCPUs (AMD EPYC).", "phonopy, phonon dispersion from given force constants (19 atoms): 3 s on 4 vCPUs (AMD EPYC).", "Together these used 94 vCPU-hours."]}}